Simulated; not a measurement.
{"formula": "Sr2Rh4ZnGa3", "space_group": "P-4m2", "property": "optical response and colour of a metal", "method": {"name": "r²SCAN", "program": "dft", "known_error": "In our tests on 21 metals, its reflectance near 633 nm missed the measured one by 4 percentage points in the median, but by 19 to 28 in copper, TiN and AuAl₂, and in an earlier test by 38 in VN."}, "notes": ["The spectrum is that of independent particles, without local fields or spin–orbit coupling. The free electrons' damping isn't calculated, but taken as 0.1 eV. The transitions between bands are smeared by 0.1 eV, and their lifetimes, which would smooth peaks and dips, are left out.", "A reflectance is a flat surface's at normal incidence, and the colour is that of its mirror reflection in daylight. They and ε are means over polarisations. The film is free-standing and has that mean ε, and the sunlight is AM1.5G. The sphere is far smaller than the wavelength, and a value for a range is a mean over photon energy.", "The lowest plasmon is taken as the first energy at which ε₁ rises through zero with an ε₂ under 2, or under 5 if that zero is sharp. The strongest peak of energy loss can lie far higher. Over 8 eV ε₁ often grazes zero, so the plasmon can be many eV wide, and another zero could have counted. Its energy hasn't been tested against measurement."], "structure": {"cell": {"a": 4.353, "c": 9.97}, "sites": [["Sr", "2g", 0, 0.5, 0.2429], ["Rh", "1a", 0, 0, 0], ["Rh", "1b", 0.5, 0.5, 0], ["Rh", "2g", 0, 0.5, 0.6238], ["Zn", "1c", 0.5, 0.5, 0.5], ["Ga", "1d", 0, 0, 0.5], ["Ga", "2g", 0, 0.5, 0.8786]], "relaxed_in": "r²SCAN", "starting_structure": "a calculated one from the Alexandria database"}, "values": {"unscreened_plasma_energy_of_free_electrons_eV": 3.48, "least_unscreened_plasma_energy_over_polarisations_eV": 2.8, "polarisation_of_plasmon_and_onset": "across c", "lowest_plasmon_eV": 12.48, "interband_onset_eV": null, "reflectance_percent": {"450 nm": 54, "550 nm": 58, "633 nm": 59, "650 nm": 59}, "permittivity_at_633_nm": {"ε1": -5.5, "ε2": 18}, "interband_ε2": {"0.5 eV": 71, "0.75 eV": 51, "1 eV": 36, "1.25 eV": 27, "1.5 eV": 27, "2 eV": 18, "3 eV": 9.9, "5 eV": 4.2}, "plasmonic_quality_−ε1/ε2_at_633_nm": 0.3, "colour_CIELAB": {"L*": 81, "a*": 0, "b*": 4, "C*": 4}, "sunlight_absorbed_by_an_opaque_piece_percent": 39, "daylight_through_a_10_nm_film_percent": 28, "width_of_hyperbolic_range_eV": 0.0, "absorption_of_a_small_sphere_in_water_um2_per_um3": {"400 to 700 nm": 21, "700 to 1350 nm": 5.3}, "mean_interband_ε2_from_800_to_2500_nm": 40}, "ground_state": {"method": "r²SCAN", "program": "dft", "energy_above_hull_meV_per_atom": 20, "magnetic_order": "none"}, "notes_on_the_results": {"notes": ["The free electrons' plasma energy is 3.48 eV (3.8 across c and 2.8 along c). The plasmon is given for light polarised across c, where the crystal conducts best. That polarisation's ε₁ first rises through zero at 5.74 eV, but with an ε₂ of 2.3 that is too damped to count as a plasmon. With such a loss a zero counts only if its width is under a fifth of its energy, and this one's width is 1.27 eV. The lowest zero that is sharp, or has little loss, is the plasmon at 12.48 eV.", "For light polarised across c, the ε₂ of the transitions between bands is already over 1 at 0.3 eV, the lowest energy that is looked at, so no onset is given. A clear window, in which it stays under 1 just above the plasmon, is looked for only where the plasmon lies under 5 eV.", "At 633 nm, depending on the polarisation, it reflects 57% across c and 63% along c, a contrast of 6 points.", "The absorption of a small sphere of it in water has no strong, clear peak between 0.5 and 5 eV, but rises to 86 μm² per μm³ by 5 eV. The sphere's plasmon needs ε₁ near −3.5 and a small ε₂.", "From 0.97 eV to 1.22 eV, ε₁ is negative for one polarisation and positive for another, and that is the widest of several such stretches. But to count as hyperbolic it has to be larger in size than ε₂ in both, and no such range is 0.05 eV wide. Within that stretch it comes nearest at 1.12 eV, where ε is −17 + 24i across c and 7.3 + 41i along c."]}, "run_times": {"this_property": ["r²SCAN single point with independent-particle optics (10 atoms, 294 k-points, 147-point k-mesh for the optics, 157 bands, k·p interpolation between the k-points): 96 s on 4 vCPUs (AMD EPYC)."]}}